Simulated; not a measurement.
{"formula": "Ba2CaCuNi2F14", "space_group": "C2/c", "property": "Bader charges", "method": {"name": "r²SCAN+U (U = 3 eV on Cu and 2.4 eV on Ni), with Bader's analysis of the density", "program": "our DFT code", "known_error": "In our tests on over 100 crystals, our DFT code's and VASP's mean charges of an element differed by 0.01 e in the median, and by about 0.3 e at most, in perchlorates, where our DFT code's match a calculation with all the electrons."}, "notes": ["Sites are numbered by element in the order of the structure's list, and are given only where an element's atoms differ by 0.05 e or more.", "A Bader charge is not an oxidation state: in a salt it's usually smaller, and in an alloy it also counts how the atoms share the space.", "Our own script averages the atoms' charges, and gives any maximum of the density on a bond between two like atoms of a non-metal or metalloid to those atoms.", "The remaining notes are on the crystal's structure and ground state.", "In our tests on five chlorides and bromides, the gap in r²SCAN with a U was up to 1.5 eV too narrow. We have tested no fluoride, whose gap may be several eV too narrow.", "r²SCAN+U can choose the wrong magnetic order, or give one to a crystal that really has none.", "Where Cu is beyond divalent, the gap and the moments can be false: r²SCAN with a U gave both to LaCuO₃, whose films are paramagnetic metals (Wang et al., arXiv:2504.07369, 2025)."], "caution": "The crystal's structure or ground state is in some doubt; see the notes after the results.", "structure": {"cell": {"a": 13.583, "b": 5.312, "c": 14.655, "beta": 93.75}, "sites": [["Ba", "8f", 0.1909, 0.4502, 0.1222], ["Ca", "4e", 0, 0.927, 0.25], ["Cu", "4a", 0, 0, 0], ["Ni", "8f", 0.1217, 0.4886, 0.3773], ["F", "8f", 0.0042, 0.4374, 0.6571], ["F", "8f", 0.0599, 0.0593, 0.1183], ["F", "8f", 0.0848, 0.2881, 0.4848], ["F", "8f", 0.1243, 0.2184, 0.2996], ["F", "8f", 0.1296, 0.2333, 0.9516], ["F", "8f", 0.1596, 0.2842, 0.7747], ["F", "8f", 0.2484, 0.4343, 0.412]], "relaxed_in": "r²SCAN+U (U = 3 eV on Cu and 2.4 eV on Ni)", "starting_structure": "a calculated one from the Alexandria database"}, "values": {"mean_charges_e": {"Ba": 1.77, "Ca": 1.71, "Cu": 1.45, "Ni": 1.73, "F": -0.73}, "charges_of_unlike_sites_e": {"F1": -0.69, "F2": -0.77, "F3": -0.74, "F4": -0.71, "F5": -0.7, "F6": -0.79, "F7": -0.67}, "mean_basin_volumes_Å3": {"Ba": 23.2, "Ca": 11.2, "Cu": 9.0, "Ni": 7.0, "F": 13.1}}, "ground_state": {"method": "r²SCAN+U", "program": "our DFT code", "energy_above_hull_meV_per_atom": 0, "magnetic_order": "antiferromagnetic", "kind_of_order_is_decided_in_this_method": false}, "notes_on_the_results": {"notes": ["The remaining notes are on the crystal's structure and ground state.", "The crystal's relaxation began in space group P1 with 40 atoms in the primitive cell, and ended within 0.03 Å of the higher symmetry of space group C2/c.", "The magnetic order is undecided, since the lowest states are too close to rank with confidence."]}, "run_times": {"this_property": ["Our DFT code, r²SCAN+U single point with Bader charges (40 atoms, 80 k-points, spin-polarised): 7.1 min on 16 vCPUs (AMD EPYC)."]}}